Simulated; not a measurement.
{"formula": "FeCo6", "space_group": "R-3m", "property": "orbital make-up of the electronic states", "method": {"name": "r²SCAN, with Löwdin's projections of the states", "program": "our DFT code", "known_error": "In our tests on 61 crystals, our DFT code and VASP agreed within 0.05 eV on a centre and 1 point on a share nine times in ten, but another choice of orbitals often changes a share by 10 to 60% of itself, and typically moves a centre by 0.1 eV, or by 0.3 for an early metal's d and 0.7 for a metal's p."}, "notes": ["Our DFT code projects the states on free atoms' orbitals, made orthogonal by Löwdin's method, and our own script averages over energy, so counts and shares are approximate.", "A shell's centre is the mean energy of the middle 80% of its filled states, over all its element's atoms, and its marks are the means around their 10% and 90% points. Its count includes its share of the bonds, so a formally empty shell has one too.", "Energies are from the Fermi level, and states are counted down to −12 eV. A shell may have gaps between its marks, so its centre is a mean and needn't be a level. Weight in a distant band can pull a mark far out, and the centre too.", "Densities of states are of both spins, and are converged to about 5%, except beside narrow peaks and in dips. Those at the Fermi level are averaged over about 0.1 eV, so beside a steep edge they take in its tail.", "The rest of the states lies in shells that aren't named, such as most elements' outer s, or in no orbital, as between the atoms. Most metals' empty p shells aren't projected on, so their neighbours' counts and shares take in part of that weight.", "The remaining notes are on the crystal's structure and ground state.", "r²SCAN puts the magnetic metals Cr, Fe and Co too low in energy beside many of their compounds, so one that has been made can seem unstable, most of all where that element is among its competing phases.", "r²SCAN can give a metal moments that are too large, or that the real one lacks, and can choose the wrong order."], "structure": {"cell": {"a": 3.974, "c": 17.028}, "sites": [["Fe", "3a", 0, 0, 0], ["Co", "6c", 0, 0, 0.1428], ["Co", "6c", 0, 0, 0.286], ["Co", "6c", 0, 0, 0.4296]], "relaxed_in": "r²SCAN", "starting_structure": "a calculated one from the Alexandria database"}, "values": {"filled_shells": {"Fe 3d": {"electrons_per_atom": 6.7, "centre_eV": -3.27, "lower_mark_eV": -5.4, "upper_mark_eV": -1.5}, "Co 3d": {"electrons_per_atom": 7.7, "centre_eV": -3.23, "lower_mark_eV": -5.3, "upper_mark_eV": -1.4}}, "states_at_the_fermi_level_per_eV_per_atom": 0.9, "mean_states_per_eV_per_atom_in_ranges_from_the_fermi_level": {"−1.5 to 0 eV": 0.51, "−0.3 to 0 eV": 0.79, "0 to 0.3 eV": 0.98, "0 to 1.5 eV": 1.23}, "shares_at_the_fermi_level_percent": {"Co 3d": 82, "Fe 3d": 7, "the rest": 11}, "states_at_the_fermi_level_per_eV_per_atom_of_its_element": {"Fe 3d": 0.46, "Co 3d": 0.86}}, "ground_state": {"method": "r²SCAN", "program": "our DFT code", "energy_above_hull_meV_per_atom": 10, "magnetic_order": "ferromagnetic"}, "notes_on_the_results": {"notes": ["Within 1.5 eV of the Fermi level the density of states, per eV and atom and averaged over about 0.1 eV, is highest (1.71) at +1.25 eV. Within 1.5 eV of the Fermi level it is lowest (0.34) at −0.95 eV."]}, "run_times": {"this_property": ["Our DFT code, r²SCAN single point with density of states (7 atoms, 11×11×11 k-mesh, 19×19×19 k-mesh for the density of states, spin-polarised): 46 s on 16 vCPUs (AMD EPYC)."]}}